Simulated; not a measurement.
{"formula": "C6H5NS4", "space_group": "P2_1/c", "property": "electric field gradients and quadrupole couplings", "method": {"name": "r²SCAN+rVV10", "program": "dft", "known_error": "In our tests on 74 crystals, 83 quadrupole couplings of various elements lay typically 10% from the measured ones, and within 25% four times in five, though small ones can be far off."}, "notes": ["The gradients are for atoms at rest. Vzz is the tensor's principal value of largest size. A coupling is the size of eQVzz/h, for the isotope's tabulated quadrupole moment Q (Stone, IAEA, INDC(NDS)-0833, 2021). A site's number counts its element's sites in the structure's order.", "Our tests had no ²H, and no ¹⁴N in a molecule. Where water or a CH₃, NH₃ or NH₄ group turns, a measured coupling is an average, and can be far smaller.", "The remaining notes are on the crystal's structure and ground state.", "In a crystal of molecules, the gap in r²SCAN+rVV10 was typically 35 to 45% narrower than by G₀W₀ in our tests."], "caution": "Some of these results are doubtful; see the notes after them.", "values": {"sites": {"C1": {"Vzz_1e21_V_per_m2": -2.24, "asymmetry": 0.14}, "C2": {"Vzz_1e21_V_per_m2": 1.66, "asymmetry": 0.97}, "C3": {"Vzz_1e21_V_per_m2": 2.64, "asymmetry": 0.62}, "C4": {"Vzz_1e21_V_per_m2": 2.13, "asymmetry": 0.58}, "C5": {"Vzz_1e21_V_per_m2": -1.92, "asymmetry": 0.5}, "C6": {"Vzz_1e21_V_per_m2": -4.02, "asymmetry": 0.04}, "H1": {"Vzz_1e21_V_per_m2": 2.7, "asymmetry": 0.05, "isotope": "2H", "quadrupole_coupling_size_MHz": 0.186, "highest_NQR_line_MHz": 0.142}, "H2": {"Vzz_1e21_V_per_m2": 2.79, "asymmetry": 0.07, "isotope": "2H", "quadrupole_coupling_size_MHz": 0.193, "highest_NQR_line_MHz": 0.148}, "H3": {"Vzz_1e21_V_per_m2": 2.72, "asymmetry": 0.05, "isotope": "2H", "quadrupole_coupling_size_MHz": 0.188, "highest_NQR_line_MHz": 0.143}, "H4": {"Vzz_1e21_V_per_m2": 2.74, "asymmetry": 0.05, "isotope": "2H", "quadrupole_coupling_size_MHz": 0.189, "highest_NQR_line_MHz": 0.144}, "H5": {"Vzz_1e21_V_per_m2": 2.47, "asymmetry": 0.05, "isotope": "2H", "quadrupole_coupling_size_MHz": 0.171, "highest_NQR_line_MHz": 0.13}, "N": {"Vzz_1e21_V_per_m2": -7.74, "asymmetry": 0.1, "Vzz_axis": "towards a neighbouring C", "isotope": "14N", "quadrupole_coupling_size_MHz": 3.83, "highest_NQR_line_MHz": 2.97}, "S1": {"Vzz_1e21_V_per_m2": -26.0, "asymmetry": 0.67, "isotope": "33S", "quadrupole_coupling_size_MHz": 43.6, "highest_NQR_line_MHz": 23.4}, "S2": {"Vzz_1e21_V_per_m2": 17.4, "asymmetry": 0.57, "isotope": "33S", "quadrupole_coupling_size_MHz": 29.3, "highest_NQR_line_MHz": 15.4}, "S3": {"Vzz_1e21_V_per_m2": 18.1, "asymmetry": 0.67, "isotope": "33S", "quadrupole_coupling_size_MHz": 30.3, "highest_NQR_line_MHz": 16.3}, "S4": {"Vzz_1e21_V_per_m2": 18.8, "asymmetry": 0.99, "isotope": "33S", "quadrupole_coupling_size_MHz": 31.6, "highest_NQR_line_MHz": 18.2}}}, "structure": {"cell": {"a": 5.269, "b": 10.381, "c": 15.547, "beta": 94.53}, "sites": [["C", "4e", 0.0194, 0.0901, 0.2371], ["C", "4e", 0.054, 0.5804, 0.3481], ["C", "4e", 0.158, 0.6989, 0.5062], ["C", "4e", 0.2825, 0.6758, 0.9795], ["C", "4e", 0.3517, 0.0758, 0.7694], ["C", "4e", 0.4866, 0.1472, 0.4671], ["H", "4e", 0.0748, 0.7104, 0.5678], ["H", "4e", 0.1735, 0.1502, 0.2643], ["H", "4e", 0.1502, 0.5954, 0.9835], ["H", "4e", 0.2936, 0.6196, 0.513], ["H", "4e", 0.3339, 0.6806, 0.9125], ["N", "4e", 0.2983, 0.1266, 0.4261], ["S", "4e", 0.1048, 0.1526, 0.07], ["S", "4e", 0.1395, 0.4958, 0.1935], ["S", "4e", 0.3034, 0.027, 0.8732], ["S", "4e", 0.4253, 0.6813, 0.7509]], "relaxed_in": "r²SCAN+rVV10", "starting_structure": "a measured one from the Crystallography Open Database"}, "ground_state": {"method": "r²SCAN+rVV10", "program": "dft", "energy_above_hull_meV_per_atom": 276, "magnetic_order": "none"}, "notes_on_the_results": {"notes": ["Among the atoms of N, Vzz lies along 2 different directions.", "By Löwdin's projections, N's p orbital along the axis of Vzz holds 1.50 electrons, and the two across it 1.13 each on average. These counts move charge from anions to cations, so they compare only between sites with like neighbours, and to about 0.03 electron. In our tests such counts followed large changes of a gradient, but not always those of about 10%.", "Where the asymmetry is near 1, Vzz's sign and axis say little.", "The remaining notes are on the crystal's structure and ground state.", "Its volume ends 8% smaller than in the measured structure from which it began. The calculation leaves out thermal and zero-point expansion."]}, "run_times": {"this_property": ["r²SCAN+rVV10 single point with electric field gradients (64 atoms, 48 k-points): 30 s on 16 vCPUs (AMD EPYC).", "r²SCAN+rVV10 single point (64 atoms, 48 k-points): 51 s on 16 vCPUs (AMD EPYC).", "Together these used 22 vCPU-minutes."]}}